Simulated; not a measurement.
{"series": "OH replaced by X (3.3 per nm², or 4/5 for each (1×1) cell of the unreconstructed face), on a rearranged form of hydroxylated α-Al₂O₃(1-102), with terminal OH and bridging OH", "what_changes": "the halogen X", "about": "These values are gathered from the members' own records, and the series may have further members that aren't given here. A pair of members is compared in the methods that have both. The methods disagree on it if two put it in opposite orders, each by more than any stated margin, and it's otherwise too close to tell if one is within that margin. Signs are counted likewise. A percentage is null where the mean size is within the margin. Agreement between methods doesn't show that they're right.", "quantities": [{"quantity": "the mean energy of OH(surface) + HX(g) → X(surface) + H₂O(g), in eV", "methods_and_checks": ["r²SCAN+rVV10, on the lowest structures that a search on learned potentials and DFT's relaxations found. A mean or a change counts from the starting surface. RPBE, rev-vdW-DF2 and HSE06 are single points on the r²SCAN+rVV10 structures and lattice, and of those only rev-vdW-DF2 has dispersion. The cell keeps the untreated lattice, so a modified layer can be strained. Energies have no zero-point, thermal or spin–orbit terms, and none is a barrier. These values haven't been checked against measurements. The starting surface is a rearranged form, which a search with nothing added found below the surface as it was first made."], "members": [{"member": "F", "note": "The added atoms lie on the surface, and break none of its back bonds. The starting surface had 1 H₂O more.", "r²SCAN+rVV10": -0.5, "RPBE": -0.59, "rev-vdW-DF2": -0.45, "HSE06": -0.53}, {"member": "Cl", "note": "The added atoms lie on the surface, and break none of its back bonds. The starting surface had 1 H₂O more.", "r²SCAN+rVV10": -0.21, "RPBE": -0.22, "rev-vdW-DF2": -0.17, "HSE06": -0.22}, {"member": "Br", "note": "The added atoms lie on the surface, and break none of its back bonds. The starting surface had 2 H₂O more.", "r²SCAN+rVV10": -0.21, "RPBE": -0.2, "rev-vdW-DF2": -0.17, "HSE06": -0.2}], "agreement": {"margin": 0.03, "all methods": {"on_each_member's_sign": {"agree": 3, "disagree": 0}, "on_each_pair's_order": {"agree": 2, "disagree": 0, "too_close_to_tell": 1}}, "RPBE against r²SCAN+rVV10": {"on_each_member's_sign": {"agree": 3, "disagree": 0}, "on_each_pair's_order": {"agree": 2, "disagree": 0, "too_close_to_tell": 1}, "mean_difference": -0.03, "mean_absolute_difference_as_percent_of_the_mean_size": 12.0, "mean_absolute_difference_in_changes_between_members_as_percent_of_their_mean_size": 34.5}, "rev-vdW-DF2 against r²SCAN+rVV10": {"on_each_member's_sign": {"agree": 3, "disagree": 0}, "on_each_pair's_order": {"agree": 2, "disagree": 0, "too_close_to_tell": 1}, "mean_difference": 0.0433, "mean_absolute_difference_as_percent_of_the_mean_size": 14.1, "mean_absolute_difference_in_changes_between_members_as_percent_of_their_mean_size": 3.4}, "HSE06 against r²SCAN+rVV10": {"on_each_member's_sign": {"agree": 3, "disagree": 0}, "on_each_pair's_order": {"agree": 2, "disagree": 0, "too_close_to_tell": 1}, "mean_difference": -0.01, "mean_absolute_difference_as_percent_of_the_mean_size": 5.4, "mean_absolute_difference_in_changes_between_members_as_percent_of_their_mean_size": 13.8}}}, {"quantity": "the rise of the vacuum level over the slab's inside, in eV", "methods_and_checks": ["r²SCAN+rVV10, on the lowest structures that a search on learned potentials and DFT's relaxations found. A mean or a change counts from the starting surface. RPBE, rev-vdW-DF2 and HSE06 are single points on the r²SCAN+rVV10 structures and lattice, and of those only rev-vdW-DF2 has dispersion. The cell keeps the untreated lattice, so a modified layer can be strained. Energies have no zero-point, thermal or spin–orbit terms, and none is a barrier. These values haven't been checked against measurements. The starting surface is a rearranged form, which a search with nothing added found below the surface as it was first made."], "members": [{"member": "F", "r²SCAN+rVV10": 0.99, "RPBE": 0.96, "rev-vdW-DF2": 0.96, "HSE06": 1.01}, {"member": "Cl", "r²SCAN+rVV10": 1.42, "RPBE": 1.4, "rev-vdW-DF2": 1.36, "HSE06": 1.46}, {"member": "Br", "r²SCAN+rVV10": 1.72, "RPBE": 1.67, "rev-vdW-DF2": 1.61, "HSE06": 1.76}], "agreement": {"margin": 0.03, "all methods": {"on_each_member's_sign": {"agree": 3, "disagree": 0}, "on_each_pair's_order": {"agree": 3, "disagree": 0}}, "RPBE against r²SCAN+rVV10": {"on_each_member's_sign": {"agree": 3, "disagree": 0}, "on_each_pair's_order": {"agree": 3, "disagree": 0}, "mean_difference": -0.0333, "mean_absolute_difference_as_percent_of_the_mean_size": 2.4, "mean_absolute_difference_in_changes_between_members_as_percent_of_their_mean_size": 4.1}, "rev-vdW-DF2 against r²SCAN+rVV10": {"on_each_member's_sign": {"agree": 3, "disagree": 0}, "on_each_pair's_order": {"agree": 3, "disagree": 0}, "mean_difference": -0.0667, "mean_absolute_difference_as_percent_of_the_mean_size": 4.8, "mean_absolute_difference_in_changes_between_members_as_percent_of_their_mean_size": 11.0}, "HSE06 against r²SCAN+rVV10": {"on_each_member's_sign": {"agree": 3, "disagree": 0}, "on_each_pair's_order": {"agree": 3, "disagree": 0}, "mean_difference": 0.0333, "mean_absolute_difference_as_percent_of_the_mean_size": 2.4, "mean_absolute_difference_in_changes_between_members_as_percent_of_their_mean_size": 2.7}}}, {"quantity": "the energy to take off AlX₃(g), in eV", "methods_and_checks": ["r²SCAN+rVV10. Each value is one local removal from the lowest structure that a search found, with ligands from within 5 Å. What stays behind was only relaxed, so a value is an upper bound, and can jump by several eV between members with the atom that was within reach and how well its hole heals. All the methods share those structures, so their agreement doesn't make such a jump a trend in etching. None has been checked against a measurement. RPBE, rev-vdW-DF2 and HSE06 are single points on the r²SCAN+rVV10 structures and lattice, and of those only rev-vdW-DF2 has dispersion. The cell keeps the untreated lattice, so a modified layer can be strained. Energies have no zero-point, thermal or spin–orbit terms, and none is a barrier."], "members": [{"member": "F", "note": "Bonds cut: 5 Al–O and 3 Al–F. It had none of its 3 ligands, and took 3 from other atoms.", "r²SCAN+rVV10": 6.23, "RPBE": 4.5, "rev-vdW-DF2": 5.74, "HSE06": 5.42}, {"member": "Cl", "note": "Bonds cut: 5 Al–O and 3 Al–Cl. It had none of its 3 ligands, and took 3 from other atoms.", "r²SCAN+rVV10": 5.62, "RPBE": 3.55, "rev-vdW-DF2": 5.22, "HSE06": 4.59}, {"member": "Br", "note": "Bonds cut: 5 Al–O and 3 Al–Br. It had none of its 3 ligands, and took 3 from other atoms.", "r²SCAN+rVV10": 6.46, "RPBE": 4.18, "rev-vdW-DF2": 5.97, "HSE06": 5.31}], "agreement": {"margin": 0.03, "all methods": {"on_each_member's_sign": {"agree": 3, "disagree": 0}, "on_each_pair's_order": {"agree": 2, "disagree": 1}}, "RPBE against r²SCAN+rVV10": {"on_each_member's_sign": {"agree": 3, "disagree": 0}, "on_each_pair's_order": {"agree": 2, "disagree": 1}, "mean_difference": -2.03, "mean_absolute_difference_as_percent_of_the_mean_size": 33.2, "mean_absolute_difference_in_changes_between_members_as_percent_of_their_mean_size": 65.5}, "rev-vdW-DF2 against r²SCAN+rVV10": {"on_each_member's_sign": {"agree": 3, "disagree": 0}, "on_each_pair's_order": {"agree": 3, "disagree": 0}, "mean_difference": -0.46, "mean_absolute_difference_as_percent_of_the_mean_size": 7.5, "mean_absolute_difference_in_changes_between_members_as_percent_of_their_mean_size": 10.7}, "HSE06 against r²SCAN+rVV10": {"on_each_member's_sign": {"agree": 3, "disagree": 0}, "on_each_pair's_order": {"agree": 2, "disagree": 1}, "mean_difference": -0.997, "mean_absolute_difference_as_percent_of_the_mean_size": 16.3, "mean_absolute_difference_in_changes_between_members_as_percent_of_their_mean_size": 40.5}}}]}